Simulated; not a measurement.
{"formula": "CaMgSn", "space_group": "P4/nmm", "property": "phonon spectrum", "method": {"name": "harmonic phonons by finite displacements in r²SCAN", "program": "The DFT code for the forces and phonopy 4.13 for the interpolation, with our own scripts for the force constants and sums", "known_error": "In our tests on crystals that r²SCAN makes metals without moments, the entropy at 298 K was typically 2% from the measured one and at worst 13% too low (13 crystals), the highest optical frequency at Γ, without any longitudinal shift, typically 4% and at worst 14% (14), and the zone's boundary wasn't tested."}, "notes": ["The force constants are from frozen waves at 8 distinct wavevectors, on a superlattice that is at least 13 Å across.", "The sums over the modes are given whether or not the crystal survives to each temperature, and leave out anharmonicity and thermal expansion.", "The k-points can move a metal's low modes far: in our tests a denser mesh raised one by half in one metal, and made a large imaginary one real in another.", "An instability that the Fermi surface causes between the calculated wavevectors could be missed, as could a weak one to a uniform strain.", "The Debye temperature is that of a Debye spectrum with the same mean frequency, and can lie far from the usual one, which rests on the sound waves.", "The dispersion's lines are in the reciprocal axes of the conventional cell, and run from Γ up to the wave that doubles the primitive cell. A point with * is interpolated, which is least sure for the lowest branches, and can make a real mode imaginary. Without the LO–TO splitting, its longitudinal modes may be too low at ζ = 0, and any interpolated point is less sure.", "The values leave out spin–orbit coupling."], "caution": "Some of these results are doubtful; see the notes after them.", "values": {"has_imaginary_modes": false, "highest_frequency_cm-1": 268, "optical_frequencies_at_gamma_cm-1": [80, 80, 121, 131, 131, 141, 141, 148, 164, 191, 191, 211, 246, 246, 264], "frequencies_at_zone_boundary_cm-1": {"Z": [44, 44, 73, 73, 87, 95, 123, 123, 146, 146, 153, 182, 192, 192, 212, 246, 246, 265], "R": [69, 69, 80, 80, 112, 112, 123, 123, 124, 124, 172, 172, 221, 221, 221, 221, 256, 256], "X": [80, 80, 88, 88, 113, 113, 125, 125, 131, 131, 153, 153, 220, 220, 220, 220, 246, 246], "M": [82, 82, 91, 91, 103, 103, 110, 110, 152, 152, 152, 152, 176, 176, 221, 221, 268, 268], "A": [83, 83, 92, 92, 94, 94, 132, 132, 134, 134, 156, 156, 176, 176, 223, 223, 264, 264]}, "dispersion_cm-1": {"(ζ, 0, 0)": {"ζ = 0": [0, 0, 0, 80, 80, 121, 131, 131, 141, 141, 148, 165, 191, 191, 211, 246, 246, 264], "ζ = 1/8*": [25, 25, 41, 82, 88, 120, 131, 132, 139, 139, 149, 163, 194, 196, 212, 244, 244, 260], "ζ = 1/4*": [48, 49, 76, 85, 102, 114, 130, 133, 134, 135, 151, 161, 202, 204, 221, 237, 238, 255], "ζ = 3/8*": [67, 72, 86, 94, 109, 111, 127, 127, 132, 132, 152, 156, 211, 212, 228, 230, 235, 251], "ζ = 1/2": [80, 80, 88, 88, 113, 113, 125, 125, 131, 131, 153, 153, 220, 220, 220, 220, 246, 246]}, "(ζ, ζ, 0)": {"ζ = 0": [0, 0, 0, 80, 80, 121, 131, 131, 141, 141, 148, 165, 191, 191, 211, 246, 246, 264], "ζ = 1/8*": [34, 37, 56, 87, 91, 118, 129, 134, 134, 142, 148, 164, 189, 207, 212, 237, 245, 258], "ζ = 1/4": [64, 64, 93, 98, 103, 113, 122, 122, 135, 145, 147, 164, 184, 215, 216, 231, 237, 259], "ζ = 3/8*": [79, 82, 93, 94, 103, 110, 114, 115, 143, 149, 149, 158, 178, 189, 219, 222, 260, 265], "ζ = 1/2": [82, 82, 91, 91, 103, 103, 110, 110, 152, 152, 152, 152, 176, 176, 221, 221, 268, 268]}, "(0, 0, ζ)": {"ζ = 0": [0, 0, 0, 80, 80, 121, 131, 131, 141, 141, 148, 165, 191, 191, 211, 246, 246, 264], "ζ = 1/8*": [15, 15, 26, 79, 79, 118, 130, 130, 142, 142, 152, 165, 191, 191, 211, 246, 246, 264], "ζ = 1/4*": [29, 29, 51, 77, 77, 112, 127, 127, 144, 144, 156, 170, 191, 191, 211, 246, 246, 265], "ζ = 3/8*": [39, 39, 72, 75, 75, 104, 124, 124, 146, 146, 154, 179, 192, 192, 212, 246, 246, 265], "ζ = 1/2": [44, 44, 73, 73, 87, 95, 123, 123, 146, 146, 153, 182, 192, 192, 212, 246, 246, 265]}}, "density_of_states": {"bin_width_cm-1": 20, "percent_of_modes": [0, 1, 3, 8, 12, 12, 17, 8, 6, 5, 7, 10, 7, 4]}, "mean_frequency_cm-1": 151, "mean_frequency_by_element_cm-1": {"Ca": 139, "Mg": 213, "Sn": 100}, "debye_temperature_of_the_mean_frequency_K": 289, "widest_gap_cm-1": 0, "zero_point_energy_meV_per_atom": 28.0, "vibrational_free_energy_meV_per_atom": {"50 K": 27, "100 K": 23, "200 K": 2, "298 K": -30, "600 K": -171, "1000 K": -419}, "vibrational_entropy_J_per_K_mol_atoms": {"50 K": 3.9, "100 K": 12.7, "200 K": 26.6, "298 K": 35.8, "600 K": 52.8, "1000 K": 65.4}, "isochoric_heat_capacity_J_per_K_mol_atoms": {"50 K": 8.3, "100 K": 17.0, "200 K": 22.4, "298 K": 23.7, "600 K": 24.6, "1000 K": 24.8}, "isochoric_specific_heat_at_298_K_J_per_g_K": 0.389, "mean_on_site_force_constant_N_per_m": {"Ca": 48, "Mg": 68, "Sn": 80}, "rms_displacement_along_one_axis_at_298_K_Å": {"Ca": 0.113, "Mg": 0.105, "Sn": 0.095}, "rms_displacement_along_one_axis_at_0_K_Å": {"Ca": 0.057, "Mg": 0.06, "Sn": 0.04}, "rms_displacement_by_axis_at_298_K_Å": {"Ca": {"c": 0.107, "perpendicular to c": 0.117}, "Mg": {"c": 0.107, "perpendicular to c": 0.103}, "Sn": {"c": 0.096, "perpendicular to c": 0.095}}}, "structure": {"origin_choice": 2, "cell": {"a": 4.624, "c": 7.708}, "sites": [["Ca", "2c", 0.25, 0.25, 0.3399], ["Mg", "2a", 0.75, 0.25, 0], ["Sn", "2c", 0.25, 0.25, 0.761]], "relaxed_in": "r²SCAN", "starting_structure": "a calculated one from the Alexandria database"}, "ground_state": {"method": "r²SCAN", "program": "dft", "energy_above_hull_meV_per_atom": 24, "magnetic_order": "none"}, "notes_on_the_results": {"notes": ["With so small a gap the electrons are smeared by 0.15 eV, as a metal's are, which can put some of them across it.", "The band gap in r²SCAN is too small for Born charges, so the LO–TO splitting is left out near Γ, and the top of each band of modes may be too low. So may the highest frequency, and any gap between the bands may be too wide or not be real.", "The zone's boundary is listed only where a wave doubles the cell. The softest mode there has 73% of its kinetic energy on Sn, 15% on Mg and 12% on Ca, and moves the atoms mostly perpendicular to c.", "The spectrum has no gap wider than 6 cm⁻¹.", "It's calculated as a metal, without LO–TO splitting, so if the real crystal has a gap, the top of each band of modes may be too low.", "The remaining notes are on the crystal's structure and ground state.", "The crystal lies 24 meV per atom above another structure of this formula, a measured one (COD 1539684) in space group Pnma.", "In r²SCAN, a gap as narrow as this crystal's is often half the real one, or less.", "Spin–orbit coupling takes the ground state's density of states at the Fermi level from 0.00 to 0.03 per eV per atom."]}, "run_times": {"this_property": ["r²SCAN single point (6 atoms, 512 k-points): 17 s on 4 vCPUs (Intel Xeon).", "r²SCAN single point, 25 runs: from 8 s (6 atoms, 512 k-points) to 2.3 min (24 atoms, 128 k-points) on 16 vCPUs, summing to 16 min.", "phonopy, phonon spectrum and thermal properties from given force constants (6 atoms): 1 s on 4 vCPUs (AMD EPYC).", "phonopy, phonon density of states from given force constants (6 atoms): 1 s on 4 vCPUs (AMD EPYC).", "phonopy, phonon dispersion from given force constants (6 atoms): 1 s on 4 vCPUs (AMD EPYC).", "Together these used 4.4 vCPU-hours."]}}